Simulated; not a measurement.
{"formula": "Ti2TaPt5", "space_group": "Ibam", "property": "orbital make-up of the electronic states", "method": {"name": "r²SCAN, with Löwdin's projections of the states", "program": "our DFT code", "known_error": "In our tests on 61 crystals, our DFT code and VASP agreed within 0.05 eV on a centre and 1 point on a share nine times in ten, but another choice of orbitals often changes a share by 10 to 60% of itself, and typically moves a centre by 0.1 eV, or by 0.3 for an early metal's d and 0.7 for a metal's p."}, "notes": ["Our DFT code projects the states on free atoms' orbitals, made orthogonal by Löwdin's method, and our own script averages over energy, so counts and shares are approximate.", "A shell's centre is the mean energy of the middle 80% of its filled states, over all its element's atoms, and its marks are the means around their 10% and 90% points. Its count includes its share of the bonds, so a formally empty shell has one too.", "Energies are from the Fermi level, and states are counted down to −12 eV, or −17 for Ti 3d and Ta 5d. A shell may have gaps between its marks, so its centre is a mean and needn't be a level. Weight in a distant band can pull a mark far out, and the centre too.", "Densities of states are of both spins, and are converged to about 5%, except beside narrow peaks and in dips. Those at the Fermi level are averaged over about 0.1 eV, so beside a steep edge they take in its tail.", "The rest of the states lies in shells that aren't named, such as most elements' outer s, or in no orbital, as between the atoms. Most metals' empty p shells aren't projected on, so their neighbours' counts and shares take in part of that weight.", "These states are calculated without spin–orbit coupling, which would split Pt 5d and Ta 5d."], "values": {"filled_shells": {"Ti 3d": {"electrons_per_atom": 2.8, "centre_eV": -2.63, "lower_mark_eV": -6.0, "upper_mark_eV": -0.4}, "Ta 5d": {"electrons_per_atom": 3.9, "centre_eV": -3.68, "lower_mark_eV": -6.4, "upper_mark_eV": -0.6}, "Pt 5d": {"electrons_per_atom": 8.9, "centre_eV": -4.15, "lower_mark_eV": -6.1, "upper_mark_eV": -2.0}}, "states_at_the_fermi_level_per_eV_per_atom": 0.44, "mean_states_per_eV_per_atom_in_ranges_from_the_fermi_level": {"−1.5 to 0 eV": 0.55, "−0.3 to 0 eV": 0.44, "0 to 0.3 eV": 0.67, "0 to 1.5 eV": 0.97}, "shares_at_the_fermi_level_percent": {"Ti 3d": 42, "Pt 5d": 27, "Ta 5d": 17, "the rest": 15}, "states_at_the_fermi_level_per_eV_per_atom_of_its_element": {"Ti 3d": 0.73, "Ta 5d": 0.58, "Pt 5d": 0.19}}, "structure": {"cell": {"a": 5.51, "b": 11.127, "c": 8.203}, "sites": [["Ti", "8j", 0.2045, 0.3547, 0], ["Ta", "4a", 0, 0, 0.25], ["Pt", "4b", 0.5, 0, 0.25], ["Pt", "8g", 0, 0.2419, 0.25], ["Pt", "8j", 0.2172, 0.1069, 0]], "relaxed_in": "r²SCAN", "starting_structure": "a calculated one, made by putting other elements into a structure from the Materials Project or the Crystallography Open Database and relaxing it with the learned potential PET-OMat"}, "ground_state": {"method": "r²SCAN", "program": "our DFT code", "energy_above_hull_meV_per_atom": 28, "magnetic_order": "none"}, "notes_on_the_results": {"notes": ["Within 1.5 eV of the Fermi level the density of states, per eV and atom and averaged over about 0.1 eV, is highest (1.16) at +0.90 eV. Within 1.5 eV of the Fermi level it is lowest (0.40) at −0.05 eV."]}, "run_times": {"this_property": ["Our DFT code, r²SCAN single point with density of states (16 atoms, 8×8×8 k-mesh, 14×14×14 k-mesh for the density of states): 3.4 min on 16 vCPUs (Intel Xeon)."]}}